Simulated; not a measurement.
{"formula": "MgSO4·H2O", "space_group": "C2/c", "property": "point defect", "of": {"defect": "H vacancy"}, "method": {"name": "HSE06 supercell at one k-point, with the atoms held where r²SCAN left them after a search in PBEsol, and corrected for its size", "program": "VASP 6.6.1, with our DFT code for the band gap and the permittivities, and pydefect 0.10.1 for the correction"}, "notes": ["Only the nearest neighbours are listed, so longer bonds may be left out.", "The remaining notes are on the crystal's structure and ground state.", "The gap in r²SCAN is typically 20 to 30% too narrow, by our tests."], "caution": "Some of these results are doubtful; see the notes after them.", "structure": {"cell": {"a": 6.783, "b": 7.775, "c": 7.507, "beta": 116.09}, "sites": [["Mg", "4c", 0.25, 0.25, 0], ["H", "8f", 0.0875, 0.0439, 0.7057], ["S", "4e", 0, 0.4113, 0.25], ["O", "4e", 0, 0.8812, 0.25], ["O", "8f", 0.0259, 0.3037, 0.1013], ["O", "8f", 0.1972, 0.477, 0.8466]], "relaxed_in": "r²SCAN", "starting_structure": "a measured one from the Crystallography Open Database"}, "values": {"host_band_gap_eV": 7.67, "stable_charges": [1, 0, -1], "transition_levels": [{"charges": "+1/0", "above_valence_band_eV": 0.87, "below_conduction_band_eV": 6.8}, {"charges": "0/-1", "above_valence_band_eV": 1.7, "below_conduction_band_eV": 5.97}]}, "ground_state": {"method": "r²SCAN", "program": "our DFT code", "energy_above_hull_meV_per_atom": 0, "magnetic_order": "none"}, "notes_on_the_results": {"notes": ["Charges from +3 to −1 were calculated, in a supercell of 90 atoms whose images lie 10.3 Å apart. There, at one mean-value k-point, away from Γ, VASP relaxed about 21 defect structures with PBEsol, and then, with r²SCAN, the best at each charge that the defect held. A relaxation stops, often at its first step in the second functional, once it is predicted to gain under 4 meV more in the first or 8 meV in the second, and that gain is counted. One that runs out of steps may have up to 50 meV left. The size correction (after Kumagai and Oba) uses a static permittivity of 4.5 to 7.8 by axis.", "VASP then ran HSE06 on five of the defect's structures and on the perfect cell, with the atoms held. Those are the states that were stable in r²SCAN or might become so, and the hybrid hasn't tested any other charge. The valence-band top is the perfect cell's highest level, moved by r²SCAN's step from its k-point to the true top, and the gap of 7.7 eV is HSE06's by our DFT code.", "As the Fermi level rises through the gap, the defect's charge goes from +1 to 0, then −1. (+1/0) lies 0.87 eV above the valence-band top and 6.80 eV below the conduction-band bottom. (0/−1) lies 1.70 eV above the valence-band top and 5.97 eV below the conduction-band bottom.", "Counting from the valence-band top, the study from r²SCAN's energies, in the same gap, has (+1/0) at 0.65 eV; (0/−1) at 1.82 eV.", "At a charge of −1, its nearest O (at first 0.99 Å away) moves about 0.1 Å outwards. At a charge of 0, with one unpaired electron and 85% of the atoms' spin on one O, its nearest O (at first 0.99 Å away) moves by under 0.05 Å on average. At a charge of +1, one H atom nearby moves 1.6 Å, into the empty site (so that the vacancy is then on that atom's site), and then has 1 O at 0.99 Å, and two O have formed a bond of 1.46 Å.", "At a charge of +1, HSE06 leaves a force of 0.9 eV/Å, net of any in the perfect cell, on an atom, so that state might gain up to some tenths of an eV by relaxing.", "In the study in r²SCAN, the last hole at a charge of +1 is bound hardly more deeply, if at all, than one that traps itself in the perfect crystal, which gains 0.91 eV with its self-interaction avoided. So it may belong or pass to the host, and that charge may not be stable. HSE06 often makes so wide a gap too narrow, by a few tenths of an eV or, in the widest, by over 2 eV, so levels may lie further from one edge or both than is given, and one just inside the true gap may be missed.", "At positive charges the search also started with the atom that has lost its H bonded to a neighbouring one. Where that left a charge with several likely forms, r²SCAN relaxed each, and chose among them. At 0 and −1 the hybrid was also run on a form or spin that lay a little higher, and took the lower by its own energies. A lower form that none of the starts leads to isn't ruled out."], "on_the_method": {"known_error": "This sort of defect wasn't checked systematically, but donors' levels deeper than 0.1 eV were 0.3 eV from measured ones on average, and anion vacancies' 0.5 eV."}}, "run_times": {"this_property": ["Our DFT code, r²SCAN single point (18 atoms, 63 k-points): 14 s on 4 vCPUs (Intel Xeon).", "Our DFT code, HSE06 single point (18 atoms, 30 k-points): 28 s on 16 vCPUs (Intel Xeon).", "Our DFT code, r²SCAN single point with band energies (18 atoms, 135 k-points, bands at 4 k-points): 21 s on 4 vCPUs (Intel Xeon).", "Our DFT code, r²SCAN DFPT Γ-point phonons, permittivity and Born charges with their ground state (18 atoms, 63 k-points, further k-points of its own for the field's response): 24 s on 16 vCPUs (AMD EPYC).", "pydefect, finite-size charge corrections, 24 runs: 1 to 7 s each on 4 vCPUs, summing to 77 s.", "Its runs, timed or not, include those on the perfect crystal, and the semilocal search for the defect's structures."]}}